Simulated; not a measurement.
{"formula": "Hf3ZrAl2", "space_group": "Fmm2", "property": "orbital make-up of the electronic states", "method": {"name": "r²SCAN, with Löwdin's projections of the states", "program": "our DFT code", "known_error": "In our tests on 61 crystals, our DFT code and VASP agreed within 0.05 eV on a centre and 1 point on a share nine times in ten, but another choice of orbitals often changes a share by 10 to 60% of itself, and typically moves a centre by 0.1 eV, or by 0.3 for an early metal's d and 0.7 for a metal's p."}, "notes": ["Our DFT code projects the states on free atoms' orbitals, made orthogonal by Löwdin's method, and our own script averages over energy, so counts and shares are approximate.", "A shell's centre is the mean energy of the middle 80% of its filled states, over all its element's atoms, and its marks are the means around their 10% and 90% points. Its count includes its share of the bonds, so a formally empty shell has one too.", "Energies are from the Fermi level, and states are counted down to −17 eV. A shell may have gaps between its marks, so its centre is a mean and needn't be a level. Weight in a distant band can pull a mark far out, and the centre too.", "Densities of states are of both spins, and are converged to about 5%, except beside narrow peaks and in dips. Those at the Fermi level are averaged over about 0.1 eV, so beside a steep edge they take in its tail.", "The rest of the states lies in shells that aren't named, such as most elements' outer s, or in no orbital, as between the atoms. Most metals' empty p shells aren't projected on, so their neighbours' counts and shares take in part of that weight.", "These states are calculated without spin–orbit coupling, which would split Hf 5d."], "values": {"filled_shells": {"Hf 5d": {"electrons_per_atom": 3.0, "centre_eV": -1.14, "lower_mark_eV": -3.6, "upper_mark_eV": -0.2}, "Zr 4d": {"electrons_per_atom": 3.1, "centre_eV": -1.12, "lower_mark_eV": -3.5, "upper_mark_eV": -0.2}, "Al 3p": {"electrons_per_atom": 2.5, "centre_eV": -2.21, "lower_mark_eV": -5.4, "upper_mark_eV": -0.4}}, "states_at_the_fermi_level_per_eV_per_atom": 0.89, "mean_states_per_eV_per_atom_in_ranges_from_the_fermi_level": {"−1.5 to 0 eV": 1.3, "−0.3 to 0 eV": 1.29, "0 to 0.3 eV": 0.75, "0 to 1.5 eV": 0.54}, "shares_at_the_fermi_level_percent": {"Hf 5d": 55, "Zr 4d": 18, "Al 3p": 17, "the rest": 9}, "states_at_the_fermi_level_per_eV_per_atom_of_its_element": {"Hf 5d": 0.98, "Zr 4d": 0.95, "Al 3p": 0.46}}, "structure": {"cell": {"a": 5.278, "b": 9.65, "c": 9.628}, "sites": [["Hf", "4a", 0, 0, 0], ["Hf", "8c", 0, 0.1526, 0.3509], ["Zr", "4a", 0, 0, 0.6989], ["Al", "8b", 0.25, 0.25, 0.1004]], "relaxed_in": "r²SCAN", "starting_structure": "a calculated one from the Open Quantum Materials Database"}, "ground_state": {"method": "r²SCAN", "program": "our DFT code", "energy_above_hull_meV_per_atom": 53, "magnetic_order": "none"}, "notes_on_the_results": {"notes": ["Within 1.5 eV of the Fermi level the density of states, per eV and atom and averaged over about 0.1 eV, is highest (1.95) at −0.75 eV. It stays above half of that from −1.03 to −0.03 eV. Within 1.5 eV of the Fermi level it is lowest (0.30) at +0.50 eV."]}, "run_times": {"this_property": ["Our DFT code, r²SCAN single point with density of states (6 atoms, 9×9×9 k-mesh, 16×16×16 k-mesh for the density of states): 43 s on 16 vCPUs (AMD EPYC)."]}}